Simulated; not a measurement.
{"formula": "CdBeSe2", "space_group": "Pna2_1", "property": "point defect", "of": {"defect": "Al on Be's site"}, "method": {"name": "DD-RSH-CAM supercell at one k-point, with the atoms held where r²SCAN left them after a search in PBEsol, and corrected for its size", "program": "VASP 6.6.1, with our DFT code for the band gap and the permittivities, and pydefect 0.10.1 for the correction", "known_error": "Seventeen donors' levels were 0.19 eV from measured ones on average, but the six deeper than 0.1 eV were 0.4 off and the worst 1.7."}, "notes": ["Charges from +1 to −1 were calculated, in a supercell of 64 atoms whose images lie 12.4 Å apart. There, at one mean-value k-point, away from Γ, VASP relaxed twelve defect structures with PBEsol, and then, with r²SCAN, the best at each charge that the defect held. A relaxation stops, often at its first step in the second functional, once it is predicted to gain under 4 meV more in the first or 8 meV in the second, and that gain is counted. One that runs out of steps may have up to 50 meV left. The size correction (after Kumagai and Oba) uses a static permittivity of 9.0 to 9.7 by axis.", "Only the nearest neighbours are listed, so longer bonds may be left out.", "The remaining notes are on the crystal's structure and ground state.", "The gap in r²SCAN is typically 20 to 30% too narrow, by our tests."], "caution": "Some of these results are doubtful; see the notes after them.", "structure": {"cell": {"a": 6.785, "b": 8.032, "c": 6.525}, "sites": [["Cd", "4a", 0.0887, 0.1227, 0], ["Be", "4a", 0.0719, 0.6258, 0.0014], ["Se", "4a", 0.0534, 0.5982, 0.6575], ["Se", "4a", 0.109, 0.1518, 0.5961]], "relaxed_in": "r²SCAN", "starting_structure": "a calculated one from the Alexandria database"}, "values": {"host_band_gap_eV": 3.31, "stable_charges": [1, -1], "further_charges_may_be_stable": true, "transition_levels": [{"charges": "+1/-1", "above_valence_band_eV": 3.22, "below_conduction_band_eV": 0.08}]}, "ground_state": {"method": "r²SCAN", "program": "our DFT code", "energy_above_hull_meV_per_atom": 26, "magnetic_order": "none"}, "notes_on_the_results": {"notes": ["VASP then ran DD-RSH-CAM on three of the defect's structures and on the perfect cell, with the atoms held. Those are the states that were stable in r²SCAN or might become so, and the hybrid hasn't tested any other charge. The valence-band top is the perfect cell's highest level, moved by r²SCAN's step from its k-point to the true top, and the gap of 3.3 eV is DD-RSH-CAM's by our DFT code. DD-RSH-CAM's share of exact exchange falls from 100% at short range to 16% at long range, which is the inverse of the crystal's electronic permittivity, and is half way between at 0.4 Å.", "As the Fermi level rises through the gap, the defect's charge goes from +1 to −1. (+1/−1) lies 3.22 eV above the valence-band top and 0.08 eV below the conduction-band bottom. It takes more than one electron at once, but there the charge 0 lies 0.05 eV higher by a hydrogen-like estimate, so near that a negative U isn't shown.", "Counting from the valence-band top, the study from r²SCAN's energies, in HSE06's gap of 2.8 eV, has (+1/0) shallow, about 0.032 eV from the conduction-band bottom by a hydrogen-like model.", "At a charge of +1, it has 4 Se at 2.37 Å, where Be had 4 Se at 2.24 to 2.26 Å. At a charge of −1, it has 3 Se at 2.34 to 2.44 Å and 1 Cd at 2.54 Å, where Be had 4 Se at 2.24 to 2.26 Å (of which 1 Se is now 3.45 Å away), and lies 1.1 Å off the site, and one Se atom has moved 1.0 Å off its site.", "In DD-RSH-CAM some of the charge is in a band at a charge of 0, so that state is left out.", "A charge of 0 came out stable in r²SCAN, and here its energy is only an estimate, so the level that skips it may be false.", "The level (+1/−1) lies so near the conduction-band bottom that the charge −1 may not be stable."]}, "run_times": {"this_property": ["Our DFT code, r²SCAN DFPT permittivity and Born charges with their ground state (16 atoms, 48 k-points, further k-points of its own for the field's response): 68 s on 16 vCPUs (AMD EPYC).", "Our DFT code, RPA@r²SCAN dielectric matrix at one q-point with its ground state (16 atoms, 2 k-points, 1,483 empty bands, 150 eV screening cutoff): 55 s on 16 vCPUs (AMD EPYC).", "Our DFT code, DD-RSH-CAM single point (16 atoms, 36 k-points): 2.7 min on 16 vCPUs (AMD EPYC).", "Our DFT code, r²SCAN single point (16 atoms, 36 k-points): 16 s on 4 vCPUs (AMD EPYC).", "Our DFT code, HSE06 single point (16 atoms, 36 k-points): 1.8 min on 16 vCPUs (AMD EPYC).", "Our DFT code, r²SCAN single point with band energies (16 atoms, 54 k-points, bands at 4 k-points): 22 s on 4 vCPUs (AMD EPYC).", "Our DFT code, r²SCAN DFPT Γ-point phonons, permittivity and Born charges with their ground state (16 atoms, 48 k-points, further k-points of its own for the field's response): 2.9 min on 16 vCPUs (AMD EPYC).", "pydefect, finite-size charge corrections, 13 runs: 2 s each on 4 vCPUs (AMD EPYC), summing to 26 s.", "Its runs, timed or not, include those on the perfect crystal, and the semilocal search for the defect's structures."]}}